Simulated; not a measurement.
{"series": "A free film of α (corundum, R-3c) Al2O3 with (0001) faces, 8 layers of cations thick, at its crystal's own lattice, with n × (H2O taken up) on each face of the cell", "what_changes": "the number n", "about": "These values are gathered from the members' own records, and the series may have further members that aren't given here. A pair of members is compared in the methods that have both. The methods disagree on it if two put it in opposite orders, each by more than any stated margin, and it's otherwise too close to tell if one is within that margin. Signs are counted likewise. A percentage is null where the mean size is within the margin. Agreement between methods doesn't show that they're right.", "quantities": [{"quantity": "the mean surface energy of its two faces, against free H2O at 0 K, in J/m²", "methods_and_checks": ["Single points, in VASP unless another code is named, on r²SCAN+rVV10 structures that the learned potential PET-MAD searched, at 0 K with static nuclei. One-shot HSE06 is HSE06's energy and levels on r²SCAN+rVV10's orbitals, without self-consistency. r²SCAN+rVV10's adsorption energies of water, with no vibrations, against 10 heats measured on oxides' powders: 39% off on average (our mark is 25%), and 10 are too large in size; the changes between them are 59% off (mark 50%), and 26 of 33 go the right way. This missed our marks. r²SCAN+rVV10's adsorption energies of water and ammonia, with no vibrations, against 6 from thermal desorption off single faces of TiO2 and MgO: 24% off on average (our mark is 25%), and 5 are too large in size; the changes between them are 40% off (mark 50%), and 6 of 6 go the right way. This met our marks. r²SCAN+rVV10's surface energies with water, against 7 measured on powders: 62% off on average (our mark is 25%), and 0 are too large in size; the changes between them are 92% off (mark 50%), and 13 of 17 go the right way. This missed our marks. A search with twice the effort, from another seed, found a lower form, by over 0.02 J/m², in 3 of 34 films with an ending or moved ions that keep their phase. The largest gain was 0.09 J/m², or 8% of their mean surface energy. The records give the forms so found, but a film with no such start may have missed as much."], "members": [{"member": "n = 1", "r²SCAN+rVV10": 0.696, "r²SCAN": 0.543, "PBEsol": 0.596, "LDA": 0.565, "one-shot HSE06": 0.509}, {"member": "n = 2", "note": "Some of its molecules are on no cation, and its levels depend on how those are turned, so they aren't compared.", "r²SCAN+rVV10": -0.236, "r²SCAN": -0.271, "PBEsol": -0.353, "LDA": -0.758, "one-shot HSE06": -0.169}, {"member": "n = 3", "note": "The first empty level of the film lies so near the vacuum's that it may be a state of the vacuum.", "r²SCAN+rVV10": -0.739, "r²SCAN": -0.593, "PBEsol": -0.727, "LDA": -1.576, "one-shot HSE06": -0.185}], "agreement": {"margin": 0.02, "all methods": {"on_each_member's_sign": {"agree": 3, "disagree": 0}, "on_each_pair's_order": {"agree": 2, "disagree": 0, "too_close_to_tell": 1}}, "r²SCAN against r²SCAN+rVV10": {"on_each_member's_sign": {"agree": 3, "disagree": 0}, "on_each_pair's_order": {"agree": 3, "disagree": 0}, "mean_difference": -0.014, "mean_absolute_difference_as_percent_of_the_mean_size": 20.0, "mean_absolute_difference_in_changes_between_members_as_percent_of_their_mean_size": 20.8}, "PBEsol against r²SCAN+rVV10": {"on_each_member's_sign": {"agree": 3, "disagree": 0}, "on_each_pair's_order": {"agree": 3, "disagree": 0}, "mean_difference": -0.0683, "mean_absolute_difference_as_percent_of_the_mean_size": 13.7, "mean_absolute_difference_in_changes_between_members_as_percent_of_their_mean_size": 9.0}, "LDA against r²SCAN+rVV10": {"on_each_member's_sign": {"agree": 3, "disagree": 0}, "on_each_pair's_order": {"agree": 3, "disagree": 0}, "mean_difference": -0.497, "mean_absolute_difference_as_percent_of_the_mean_size": 89.2, "mean_absolute_difference_in_changes_between_members_as_percent_of_their_mean_size": 49.2}, "one-shot HSE06 against r²SCAN+rVV10": {"on_each_member's_sign": {"agree": 3, "disagree": 0}, "on_each_pair's_order": {"agree": 2, "disagree": 0, "too_close_to_tell": 1}, "mean_difference": 0.145, "mean_absolute_difference_as_percent_of_the_mean_size": 48.4, "mean_absolute_difference_in_changes_between_members_as_percent_of_their_mean_size": 51.6}}}, {"quantity": "the film's energy over the compound's usual crystal, against free H2O at 0 K, in meV per cation", "methods_and_checks": ["Single points, in VASP unless another code is named, on r²SCAN+rVV10 structures that the learned potential PET-MAD searched, at 0 K with static nuclei. One-shot HSE06 is HSE06's energy and levels on r²SCAN+rVV10's orbitals, without self-consistency. r²SCAN+rVV10's adsorption energies of water, with no vibrations, against 10 heats measured on oxides' powders: 39% off on average (our mark is 25%), and 10 are too large in size; the changes between them are 59% off (mark 50%), and 26 of 33 go the right way. This missed our marks. r²SCAN+rVV10's adsorption energies of water and ammonia, with no vibrations, against 6 from thermal desorption off single faces of TiO2 and MgO: 24% off on average (our mark is 25%), and 5 are too large in size; the changes between them are 40% off (mark 50%), and 6 of 6 go the right way. This met our marks. r²SCAN+rVV10's surface energies with water, against 7 measured on powders: 62% off on average (our mark is 25%), and 0 are too large in size; the changes between them are 92% off (mark 50%), and 13 of 17 go the right way. This missed our marks. A search with twice the effort, from another seed, found a lower form, by over 0.02 J/m², in 3 of 34 films with an ending or moved ions that keep their phase. The largest gain was 0.09 J/m², or 8% of their mean surface energy. The records give the forms so found, but a film with no such start may have missed as much."], "members": [{"member": "n = 1", "r²SCAN+rVV10": 106.1, "r²SCAN": 82.7, "PBEsol": 90.9, "LDA": 86.2, "one-shot HSE06": 77.6}, {"member": "n = 2", "note": "Some of its molecules are on no cation, and its levels depend on how those are turned, so they aren't compared.", "r²SCAN+rVV10": -35.9, "r²SCAN": -41.3, "PBEsol": -53.9, "LDA": -115.5, "one-shot HSE06": -25.8}, {"member": "n = 3", "note": "The first empty level of the film lies so near the vacuum's that it may be a state of the vacuum.", "r²SCAN+rVV10": -112.7, "r²SCAN": -90.4, "PBEsol": -110.8, "LDA": -240.2, "one-shot HSE06": -28.2}], "agreement": {"margin": 3.0, "all methods": {"on_each_member's_sign": {"agree": 3, "disagree": 0}, "on_each_pair's_order": {"agree": 2, "disagree": 0, "too_close_to_tell": 1}}, "r²SCAN against r²SCAN+rVV10": {"on_each_member's_sign": {"agree": 3, "disagree": 0}, "on_each_pair's_order": {"agree": 3, "disagree": 0}, "mean_difference": -2.17, "mean_absolute_difference_as_percent_of_the_mean_size": 20.1, "mean_absolute_difference_in_changes_between_members_as_percent_of_their_mean_size": 20.9}, "PBEsol against r²SCAN+rVV10": {"on_each_member's_sign": {"agree": 3, "disagree": 0}, "on_each_pair's_order": {"agree": 3, "disagree": 0}, "mean_difference": -10.4, "mean_absolute_difference_as_percent_of_the_mean_size": 13.8, "mean_absolute_difference_in_changes_between_members_as_percent_of_their_mean_size": 9.1}, "LDA against r²SCAN+rVV10": {"on_each_member's_sign": {"agree": 3, "disagree": 0}, "on_each_pair's_order": {"agree": 3, "disagree": 0}, "mean_difference": -75.7, "mean_absolute_difference_as_percent_of_the_mean_size": 89.1, "mean_absolute_difference_in_changes_between_members_as_percent_of_their_mean_size": 49.2}, "one-shot HSE06 against r²SCAN+rVV10": {"on_each_member's_sign": {"agree": 3, "disagree": 0}, "on_each_pair's_order": {"agree": 2, "disagree": 0, "too_close_to_tell": 1}, "mean_difference": 22.0, "mean_absolute_difference_as_percent_of_the_mean_size": 48.3, "mean_absolute_difference_in_changes_between_members_as_percent_of_their_mean_size": 51.6}}}, {"quantity": "the film's gap, in eV", "methods_and_checks": ["Single points, in VASP unless another code is named, on r²SCAN+rVV10 structures that the learned potential PET-MAD searched, at 0 K with static nuclei. One-shot HSE06 is HSE06's energy and levels on r²SCAN+rVV10's orbitals, without self-consistency. The crystals' ionisation energies in HSE06, one-shot or self-consistent, against 9 from photoemission on oxides and GaN: 7% off on average (our mark is 10%), and 3 are too large in size; the changes between them are 71% off (mark 50%), and 24 of 27 go the right way. This missed our marks. A search with twice the effort, from another seed, found a lower form, by over 0.02 J/m², in 3 of 34 films with an ending or moved ions that keep their phase. The largest gain was 0.09 J/m², or 8% of their mean surface energy. The records give the forms so found, but a film with no such start may have missed as much. With hydrogen on the faces, the levels depend on which of several nearly tied arrangements is lowest. In 33 of our first 94 watered films with several forms, those within 0.1 eV of each other differed by over 0.5 eV in the vacuum's step, and by up to 1.9 eV, or 30% of an ionisation energy. One-shot gaps are wider than self-consistent ones by 10% in TiO2, 32% in CeO2, and within 5% of them in our other compounds that had both."], "members": [{"member": "n = 1", "r²SCAN+rVV10": 5.85, "one-shot HSE06": 6.9}, {"member": "n = 2", "note": "Some of its molecules are on no cation, and its levels depend on how those are turned, so they aren't compared."}, {"member": "n = 3", "note": "The first empty level of the film lies so near the vacuum's that it may be a state of the vacuum.", "r²SCAN+rVV10": 4.89, "one-shot HSE06": 5.69}], "agreement": {"margin": 0.05, "one-shot HSE06 against r²SCAN+rVV10": {"on_each_member's_sign": {"agree": 2, "disagree": 0}, "on_each_pair's_order": {"agree": 1, "disagree": 0}, "mean_difference": 0.925, "mean_absolute_difference_as_percent_of_the_mean_size": 17.2, "mean_absolute_difference_in_changes_between_members_as_percent_of_their_mean_size": 26.0}}}, {"quantity": "the crystal's ionisation energy through the film's faces, as their mean, in eV", "methods_and_checks": ["Single points, in VASP unless another code is named, on r²SCAN+rVV10 structures that the learned potential PET-MAD searched, at 0 K with static nuclei. One-shot HSE06 is HSE06's energy and levels on r²SCAN+rVV10's orbitals, without self-consistency. The crystals' ionisation energies in HSE06, one-shot or self-consistent, against 9 from photoemission on oxides and GaN: 7% off on average (our mark is 10%), and 3 are too large in size; the changes between them are 71% off (mark 50%), and 24 of 27 go the right way. This missed our marks. A search with twice the effort, from another seed, found a lower form, by over 0.02 J/m², in 3 of 34 films with an ending or moved ions that keep their phase. The largest gain was 0.09 J/m², or 8% of their mean surface energy. The records give the forms so found, but a film with no such start may have missed as much. With hydrogen on the faces, the levels depend on which of several nearly tied arrangements is lowest. In 33 of our first 94 watered films with several forms, those within 0.1 eV of each other differed by over 0.5 eV in the vacuum's step, and by up to 1.9 eV, or 30% of an ionisation energy. One-shot gaps are wider than self-consistent ones by 10% in TiO2, 32% in CeO2, and within 5% of them in our other compounds that had both."], "members": [{"member": "n = 1", "r²SCAN+rVV10": 7.81, "one-shot HSE06": 8.62}, {"member": "n = 2", "note": "Some of its molecules are on no cation, and its levels depend on how those are turned, so they aren't compared."}, {"member": "n = 3", "note": "The first empty level of the film lies so near the vacuum's that it may be a state of the vacuum.", "r²SCAN+rVV10": 5.71, "one-shot HSE06": 6.52}], "agreement": {"margin": 0.05, "one-shot HSE06 against r²SCAN+rVV10": {"on_each_member's_sign": {"agree": 2, "disagree": 0}, "on_each_pair's_order": {"agree": 1, "disagree": 0}, "mean_difference": 0.81, "mean_absolute_difference_as_percent_of_the_mean_size": 12.0, "mean_absolute_difference_in_changes_between_members_as_percent_of_their_mean_size": 0.0}}}, {"quantity": "the energy of the change from the bare film, against free H2O at 0 K, in eV for each (H2O taken up)", "methods_and_checks": ["Single points, in VASP unless another code is named, on r²SCAN+rVV10 structures that the learned potential PET-MAD searched, at 0 K with static nuclei. One-shot HSE06 is HSE06's energy and levels on r²SCAN+rVV10's orbitals, without self-consistency. r²SCAN+rVV10's adsorption energies of water, with no vibrations, against 10 heats measured on oxides' powders: 39% off on average (our mark is 25%), and 10 are too large in size; the changes between them are 59% off (mark 50%), and 26 of 33 go the right way. This missed our marks. r²SCAN+rVV10's adsorption energies of water and ammonia, with no vibrations, against 6 from thermal desorption off single faces of TiO2 and MgO: 24% off on average (our mark is 25%), and 5 are too large in size; the changes between them are 40% off (mark 50%), and 6 of 6 go the right way. This met our marks. r²SCAN+rVV10's surface energies with water, against 7 measured on powders: 62% off on average (our mark is 25%), and 0 are too large in size; the changes between them are 92% off (mark 50%), and 13 of 17 go the right way. This missed our marks. A search with twice the effort, from another seed, found a lower form, by over 0.02 J/m², in 3 of 34 films with an ending or moved ions that keep their phase. The largest gain was 0.09 J/m², or 8% of their mean surface energy. The records give the forms so found, but a film with no such start may have missed as much."], "members": [{"member": "n = 1", "r²SCAN+rVV10": -1.774, "r²SCAN": -1.677, "PBEsol": -1.532, "LDA": -1.781, "one-shot HSE06": -1.507}, {"member": "n = 2", "note": "Some of its molecules are on no cation, and its levels depend on how those are turned, so they aren't compared.", "r²SCAN+rVV10": -1.455, "r²SCAN": -1.335, "PBEsol": -1.345, "LDA": -1.697, "one-shot HSE06": -1.167}, {"member": "n = 3", "note": "The first empty level of the film lies so near the vacuum's that it may be a state of the vacuum.", "r²SCAN+rVV10": -1.175, "r²SCAN": -1.021, "PBEsol": -1.048, "LDA": -1.464, "one-shot HSE06": -0.784}], "agreement": {"margin": 0.03, "all methods": {"on_each_member's_sign": {"agree": 3, "disagree": 0}, "on_each_pair's_order": {"agree": 3, "disagree": 0}}, "r²SCAN against r²SCAN+rVV10": {"on_each_member's_sign": {"agree": 3, "disagree": 0}, "on_each_pair's_order": {"agree": 3, "disagree": 0}, "mean_difference": 0.124, "mean_absolute_difference_as_percent_of_the_mean_size": 8.4, "mean_absolute_difference_in_changes_between_members_as_percent_of_their_mean_size": 9.5}, "PBEsol against r²SCAN+rVV10": {"on_each_member's_sign": {"agree": 3, "disagree": 0}, "on_each_pair's_order": {"agree": 3, "disagree": 0}, "mean_difference": 0.16, "mean_absolute_difference_as_percent_of_the_mean_size": 10.9, "mean_absolute_difference_in_changes_between_members_as_percent_of_their_mean_size": 22.0}, "LDA against r²SCAN+rVV10": {"on_each_member's_sign": {"agree": 3, "disagree": 0}, "on_each_pair's_order": {"agree": 3, "disagree": 0}, "mean_difference": -0.179, "mean_absolute_difference_as_percent_of_the_mean_size": 12.2, "mean_absolute_difference_in_changes_between_members_as_percent_of_their_mean_size": 47.1}, "one-shot HSE06 against r²SCAN+rVV10": {"on_each_member's_sign": {"agree": 3, "disagree": 0}, "on_each_pair's_order": {"agree": 3, "disagree": 0}, "mean_difference": 0.315, "mean_absolute_difference_as_percent_of_the_mean_size": 21.5, "mean_absolute_difference_in_changes_between_members_as_percent_of_their_mean_size": 20.7}}}, {"quantity": "the mean surface stress, in N/m", "methods_and_checks": ["Single points, in VASP unless another code is named, on r²SCAN+rVV10 structures that the learned potential PET-MAD searched, at 0 K with static nuclei. One-shot HSE06 is HSE06's energy and levels on r²SCAN+rVV10's orbitals, without self-consistency. It hasn't been checked against measurements. A search with twice the effort, from another seed, found a lower form, by over 0.02 J/m², in 3 of 34 films with an ending or moved ions that keep their phase. The largest gain was 0.09 J/m², or 8% of their mean surface energy. The records give the forms so found, but a film with no such start may have missed as much."], "members": [{"member": "n = 1", "r²SCAN+rVV10": -2.19}, {"member": "n = 2", "note": "Some of its molecules are on no cation, and its levels depend on how those are turned, so they aren't compared.", "r²SCAN+rVV10": -2.5}, {"member": "n = 3", "note": "The first empty level of the film lies so near the vacuum's that it may be a state of the vacuum.", "r²SCAN+rVV10": -2.44}]}]}